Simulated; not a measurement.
{"formula": "TlHCO2", "space_group": "Pnna", "property": "point defect", "of": {"defect": "H vacancy"}, "method": {"name": "HSE06 supercell at one k-point, with the atoms held where r²SCAN left them after a search in PBEsol, and corrected for its size", "program": "VASP 6.6.1, with our DFT code for the band gap and the permittivities, and pydefect 0.10.1 for the correction"}, "notes": ["Charges from +1 to −1 were calculated, in a supercell of 80 atoms whose images lie 11.6 Å apart. There, at one mean-value k-point, away from Γ, VASP relaxed five defect structures with PBEsol, and then, with r²SCAN, the best at each charge that the defect held. A relaxation stops, often at its first step in the second functional, once it is predicted to gain under 4 meV more in the first or 8 meV in the second, and that gain is counted. One that runs out of steps may have up to 50 meV left. The size correction (after Kumagai and Oba) uses a static permittivity of 7 to 23 by axis.", "In such a compound of Tl, HSE06's gap may be too wide as well as too narrow, and the levels' depths err with it.", "The remaining notes are on the crystal's structure and ground state.", "The gap in r²SCAN is typically 20 to 30% too narrow, by our tests.", "With spin–orbit coupling a gap in r²SCAN is usually too narrow, so it needn't be nearer the real one than the gap without."], "structure": {"cell": {"a": 6.759, "b": 7.926, "c": 5.814}, "sites": [["Tl", "4c", 0.25, 0, 0.2364], ["H", "4d", 0.6659, 0.25, 0.25], ["C", "4d", 0.8296, 0.25, 0.25], ["O", "8e", 0.0842, 0.6702, 0.592]], "relaxed_in": "r²SCAN", "starting_structure": "a calculated one from the Materials Project"}, "values": {"host_band_gap_eV": 4.41, "stable_charges": [1, 0, -1], "transition_levels": [{"charges": "+1/0", "above_valence_band_eV": 2.79, "below_conduction_band_eV": 1.62}, {"charges": "0/-1", "above_valence_band_eV": 3.19, "below_conduction_band_eV": 1.22}]}, "ground_state": {"method": "r²SCAN", "program": "our DFT code", "energy_above_hull_meV_per_atom": 106, "magnetic_order": "none"}, "notes_on_the_results": {"notes": ["VASP then ran HSE06 on three of the defect's structures and on the perfect cell, with the atoms held. Those are the states that were stable in r²SCAN or might become so, and the hybrid hasn't tested any other charge. The valence-band top is the perfect cell's highest level, moved by r²SCAN's step from its k-point to the true top, and the gap of 4.4 eV is HSE06's by our DFT code. These values leave out spin–orbit coupling, which narrows the ground state's gap by 0.26 eV.", "As the Fermi level rises through the gap, the defect's charge goes from +1 to 0, then −1. (+1/0) lies 2.79 eV above the valence-band top and 1.62 eV below the conduction-band bottom. (0/−1) lies 3.19 eV above the valence-band top and 1.22 eV below the conduction-band bottom.", "Counting from the valence-band top, the study from r²SCAN's energies, in the same gap, has (+1/0) at 2.61 eV; (0/−1) at 3.05 eV.", "At a charge of −1, its nearest C (at first 1.11 Å away) moves about 0.15 Å inwards. At a charge of 0, with one unpaired electron and 93% of the atoms' spin on one C and two O, its nearest C (at first 1.11 Å away) moves by under 0.05 Å on average. At a charge of +1, its nearest C (at first 1.11 Å away) moves about 0.25 Å outwards.", "The remaining notes are on the crystal's structure and ground state.", "The crystal's relaxation began in space group Pna2_1 with 20 atoms in the primitive cell, and ended within 0.03 Å of the higher symmetry of space group Pnna."], "on_the_method": {"known_error": "This sort of defect wasn't checked systematically, but donors' levels deeper than 0.1 eV were 0.3 eV from measured ones on average, and anion vacancies' 0.5 eV."}}, "run_times": {"this_property": ["Our DFT code, r²SCAN single point, 2 runs (20 atoms): 9 s (36 k-points) and 17 s (120 k-points) on 4 vCPUs (AMD EPYC).", "Our DFT code, HSE06 single point (20 atoms, 24 k-points): 33 s on 16 vCPUs (AMD EPYC).", "Our DFT code, r²SCAN single point with band energies (20 atoms, 64 k-points, bands at 4 k-points): 13 s on 4 vCPUs (AMD EPYC).", "Our DFT code, r²SCAN DFPT Γ-point phonons, permittivity and Born charges with their ground state (20 atoms, 36 k-points, further k-points of its own for the field's response): 43 s on 16 vCPUs (AMD EPYC).", "pydefect, finite-size charge corrections, 6 runs: 2 to 4 s each on 4 vCPUs (AMD EPYC), summing to 17 s.", "Its runs, timed or not, include those on the perfect crystal, and the semilocal search for the defect's structures."]}}